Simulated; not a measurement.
{"molecule": "GeFCl2", "what": "The cross section and rate for the ionisation of dichlorofluorogermyl radical by electrons, with its polarisability, in the gas", "formula": "Cl2FGe", "about": "Each species is calculated as one molecule in vacuum, in its lowest form found. Molecules are chosen to fill series, and some have never been made.", "series": ["The ions of MFCl2, in the gas", "The ions of GeCl2X, in the gas", "The ions of GeFX2, in the gas", "The ions of GeFₙCl2, in the gas", "The ions of GeF₃₋ₙClₙ, in the gas", "The ions of GeFClₙ, in the gas"], "method": {"structure": "The lowest form found of the neutral, a doublet, from starts that the learned potential OrbMol-v2 proposed. It was relaxed in ωB97X-D3(BJ), in PySCF.", "cross_section": "The binary-encounter-Bethe (BEB) model of Kim and Rudd (Phys. Rev. A 50, 3954), a formula with no fitted constant, on the binding and kinetic energies of Hartree–Fock orbitals from PySCF 2.15.1. Those are in def2-TZVP. The level with the largest share (93%) of the orbital that ωB97X-D3(BJ)'s ion lacks is moved to ωB97M-V's vertical ionisation energy, as is any that lies above that, and the others keep Hartree–Fock's energies, which are often too deep. The rates depend strongly on those levels, so they're rougher than the peak. It's the total over all the ions that a collision gives, but leaves out excitation followed by autoionisation. Orbitals of like energies are listed together. Atoms beyond Ne have that basis uncontracted, and SBKJC core potentials, after Huo and Kim (Chem. Phys. Lett. 319, 576). Ionisation from those cores is left out.", "on_G₀W₀'s_levels": "The same sum, on ωB97X-D3(BJ)'s orbitals in that basis, with their binding energies from PySCF's G₀W₀ (density-fitted, by analytic continuation), and with no level moved. Each estimates a band of the photoelectron spectrum, without spin–orbit coupling, though beyond about 20 eV a real band often breaks up into satellites. Levels that DFT puts deeper than 40 eV only keep DFT's energies, and are marked so. A level's make-up is Löwdin's, in the free atoms' orbitals. Each spin has levels of its own, which only roughly stand for the ion's multiplets.", "dipole_and_polarisability": "ωB97M-V without its VV10 term, in PySCF, with all electrons in x2c-TZVPPall and diffuse functions. The polarisability is the electronic part alone, from the dipole in small static fields."}, "checks_against_measurements": ["On 13 measured peak cross sections of main-group molecules (etchants, CO2 and halides of Si, Ga, Ge and Sn), BEB on Hartree–Fock's levels is off by a mean of 1.54 Å² (20.6%), and it misses the limits that were set beforehand (20% in values, 50% in their differences, and 85% of those with the right sign). Its mean signed error is -9.8%, and its largest is 3.71 Å². Its differences between related molecules are 38% off, and 10 of the 11 that are clearly not zero have the right sign. On those 13, BEB on G₀W₀'s levels is off by 22.7%, and misses the limits too. On 7 more (alcohols, oxides of nitrogen and C2H2), which are too few to judge, the two are off by 12.5% and 20.6%, or 16.1% and 19.5% with a rough value for SiMe4.", "The rates, and the cross sections away from the peak, aren't checked.", "On 240 measured photoelectron bands up to 20 eV, of 50 small closed-shell molecules with no metal (matched in order), G₀W₀ is off by a mean of 0.24 eV (1.6%) and at most 1.0 eV, which passes the limit of 3% that was set beforehand. On 58 measured first bands of closed shells, many with heavy atoms, G₀W₀ is off by a mean of 0.15 eV (1.3%) and at most 0.5 eV, which passes the limit of 3% that was set beforehand. Radicals' aren't checked.", "On 16 measured polarisabilities (of hydrides, halides, three metallocenes and OsO4), ωB97M-V is off by a mean of 0.31 Å³ (3.6%), which passes the limit of 6% that was set beforehand, as do its trends. It had no case like this one, so this counts as unchecked."], "vertical_ionisation_energy_eV": {"ωB97M-V": 10.1, "PBE0-D3(BJ)": 10.1, "r²SCAN-D4": 10.09, "B2GP-PLYP-D3(BJ)": 10.06, "CCSD(T)": 10.06}, "Hartree–Fock_orbitals_[binding_eV,kinetic_eV,electrons]": [[11.1, 24.5, 1, "moved to the ionisation energy"], [13.1, 24.0, 3], [13.5, 24.4, 2], [13.7, 23.5, 2], [14.3, 22.5, 1], [14.4, 27.0, 1], [15.3, 28.1, 1], [16.5, 38.8, 1], [17.5, 47.7, 1], [17.8, 78.0, 2], [18.1, 76.0, 2], [20.2, 50.2, 1], [21.2, 44.9, 1], [30.0, 14.7, 2], [30.7, 13.8, 2], [42.7, 103.1, 2], [715.4, 1013.4, 2]], "BEB_cross_section_Å²": {"12 eV": 0.145, "15 eV": 0.826, "20 eV": 2.92, "30 eV": 6.05, "50 eV": 8.74, "70 eV": 9.38, "100 eV": 9.21, "200 eV": 7.38, "500 eV": 4.36, "1000 eV": 2.65}, "its_peak": {"eV": 77, "Å²": 9.41}, "BEB_rate_coefficient_for_Maxwellian_electrons_m³_per_s": {"kT = 2 eV": {"value": 1.3e-16, "with_the_methods'_highest_and_lowest_ionisation_energies": [1.3e-16, 1.3e-16]}, "kT = 3 eV": {"value": 1.3e-15, "with_the_methods'_highest_and_lowest_ionisation_energies": [1.3e-15, 1.3e-15]}, "kT = 5 eV": {"value": 1e-14, "with_the_methods'_highest_and_lowest_ionisation_energies": [1e-14, 1e-14]}, "kT = 10 eV": {"value": 5.9e-14, "with_the_methods'_highest_and_lowest_ionisation_energies": [5.9e-14, 5.9e-14]}}, "on_G₀W₀'s_levels": {"G₀W₀_levels_[binding_eV,kinetic_eV,electrons,make-up]": [[10.3, 27.5, 1, "39% Cl 3p, 26% Ge 4s"], [12.4, 24.7, 3, "99% Cl 3p"], [12.7, 26.3, 2, "94% Cl 3p"], [13.0, 26.0, 2, "88% Cl 3p"], [13.4, 26.2, 1, "81% Cl 3p"], [13.7, 39.4, 1, "65% Cl 3p, 25% F 2p"], [14.2, 44.9, 1, "60% Cl 3p, 33% F 2p"], [15.3, 73.6, 1, "85% F 2p"], [15.5, 51.1, 1, "48% F 2p, 34% Cl 3p"], [15.6, 71.6, 1, "82% F 2p"], [15.7, 61.1, 2, "66% F 2p, 21% Cl 3p"], [16.0, 55.9, 1, "54% F 2p, 30% Cl 3p"], [18.5, 39.4, 1, "35% F 2p, 27% Ge 4s"], [19.0, 35.5, 1, "34% Ge 4s, 29% F 2p"], [25.6, 14.9, 2, "87% Cl 3s"], [26.2, 14.0, 2, "80% Cl 3s"], [36.5, 103.2, 2, "88% F 2s"], [673.7, 1012.9, 2, "100% F 1s", "DFT's"]], "BEB_cross_section_Å²": {"12 eV": 0.114, "15 eV": 1.12, "20 eV": 3.54, "30 eV": 7.0, "50 eV": 9.89, "70 eV": 10.5, "100 eV": 10.3, "200 eV": 8.18, "500 eV": 4.81, "1000 eV": 2.92}, "its_peak": {"eV": 75, "Å²": 10.5}, "BEB_rate_coefficient_for_Maxwellian_electrons_m³_per_s": {"kT = 2 eV": 1.5e-16, "kT = 3 eV": 1.6e-15, "kT = 5 eV": 1.2e-14, "kT = 10 eV": 6.9e-14}, "agreement": "Its first level, at 10.31 eV, is 2% above ωB97M-V's vertical ionisation energy. Its peak is 12% above that on Hartree–Fock's levels, and its rate at kT = 3 eV is 22% above theirs."}, "in_ωB97M-V": {"dipole_moment_D": 1.67, "mean_polarisability_Å³": 8.9}, "atoms_in_ωB97X-D3(BJ)_Å": "Ge 0.000 0.000 0.000; F -1.082 0.843 1.058; Cl -0.162 0.947 -1.908; Cl 1.964 0.280 0.793", "run_times": ["ωB97X-D3(BJ) relaxations of a neutral species, with its vibrations, and its single points in four functionals and with spin–orbit coupling, and its ions at that structure, its Hartree–Fock orbitals and its dipole in small fields, in PySCF (4 atoms): 211 s on 4 vCPUs (AMD EPYC).", "ωB97X-D3(BJ) single points of a neutral and its cation, with the neutral's Hartree–Fock orbitals and G0W0 levels, in PySCF (4 atoms): 58 s on 4 vCPUs (AMD EPYC)."]}